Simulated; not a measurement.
{"formula": "Ca2MnAs2", "space_group": "Ibam", "property": "Bader charges", "method": {"name": "r²SCAN, with Bader's analysis of the density", "program": "our DFT code", "known_error": "In our tests on over 100 crystals, our DFT code's and VASP's mean charges of an element differed by 0.01 e in the median, and by about 0.3 e at most, in perchlorates, where our DFT code's match a calculation with all the electrons."}, "notes": ["A Bader charge is not an oxidation state: in a salt it's usually smaller, and in an alloy it also counts how the atoms share the space.", "Our own script averages the atoms' charges, and gives any maximum of the density on a bond between two like atoms of a non-metal or metalloid to those atoms.", "The remaining notes are on the crystal's structure and ground state.", "r²SCAN can choose the wrong magnetic order, or give one to a crystal that really has none."], "caution": "The crystal's structure or ground state is in some doubt; see the notes after the results.", "structure": {"cell": {"a": 6.591, "b": 12.15, "c": 6}, "sites": [["Ca", "8j", 0.1796, 0.3583, 0], ["Mn", "4a", 0, 0, 0.25], ["As", "8j", 0.2259, 0.1148, 0]], "relaxed_in": "r²SCAN", "starting_structure": "a calculated one from the Alexandria database"}, "values": {"mean_charges_e": {"Ca": 1.43, "Mn": 0.66, "As": -1.76}, "mean_basin_volumes_Å3": {"Ca": 14.9, "Mn": 14.0, "As": 38.2}}, "ground_state": {"method": "r²SCAN", "program": "our DFT code", "energy_above_hull_meV_per_atom": 0, "magnetic_order": "antiferromagnetic"}, "notes_on_the_results": {"notes": ["The remaining notes are on the crystal's structure and ground state.", "Without a U, the gap in r²SCAN of a compound with moments on an open d shell can be several times too narrow."]}, "run_times": {"this_property": ["Our DFT code, r²SCAN single point with Bader charges (20 atoms, 98 k-points, spin-polarised): 39 s on 16 vCPUs (AMD EPYC)."]}}